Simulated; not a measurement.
{"formula": "Y3Sc3RuBi2", "space_group": "P-62m", "property": "magnetic moments under pressure", "method": {"name": "r²SCAN+rVV10, from cells of slightly less and more volume with the shape and atoms relaxed, at 0 K", "program": "dft", "known_error": "In our tests of r²SCAN on three strongly magnetic metals, the net moment's fall with pressure was within 12% of the measured one in two of them, but three times too small in YFe₂, and in 29 crystals whose d ln m/d ln V was 1 or more, another meta-GGA found no magnetic order in half, and typically differed by a factor of two in the rest."}, "notes": ["The values leave out spin–orbit coupling."], "caution": "Some of these results are doubtful; see the notes after them.", "structure": {"cell": {"a": 7.941, "c": 4.179}, "sites": [["Y", "3f", 0.3922, 0, 0], ["Sc", "3g", 0.7767, 0, 0.5], ["Ru", "1a", 0, 0, 0], ["Bi", "2d", "1/3", "2/3", 0.5]], "relaxed_in": "r²SCAN+rVV10", "starting_structure": "a calculated one from the Open Quantum Materials Database"}, "values": {"log_moment_slope_with_log_volume": 4.78, "hydrostatic_bulk_modulus_GPa": 72.0}, "ground_state": {"method": "r²SCAN+rVV10", "program": "dft", "energy_above_hull_meV_per_atom": 0, "magnetic_order": "ferromagnetic", "kind_of_order_is_decided_in_this_method": false}, "notes_on_the_results": {"notes": ["With 2% less and more volume (steps of 0.02 in ln V), and the shape and atoms relaxed, in the same magnetic order, the pressure changes by +1.50 and −1.38 GPa, which is a bulk modulus of 72.0 GPa. Each 1% of volume changes a by 0.34% and c by 0.33%.", "The integral of the spin density's size, which is 0.08 μB per atom, changes by −10.19% when squeezed and by +8.92% when stretched, so d ln m/d ln V is 4.78. The net moment changes by −0.048 and +0.039 μB per formula unit.", "Its elastic constants didn't settle whether the structure is mechanically stable, and these results are for it with its symmetry kept.", "The remaining notes are on the crystal's structure and ground state.", "The magnetic order is undecided, since no order with opposed spins was tried. DFT often gives a metal weak moments that the real one lacks, so this one's may not be real."]}, "run_times": {"this_property": ["r²SCAN+rVV10 relaxation in a fixed cell, 5 runs (9 atoms, 588 k-points, spin-polarised): from 42 s (2 steps) to 66 s (3 steps) on 16 vCPUs (AMD EPYC), summing to 4.5 min."]}}